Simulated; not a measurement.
{"formula": "Ga2Te3", "space_group": "P2_1/c", "property": "orbital make-up of the electronic states", "method": {"name": "r²SCAN+rVV10, with Löwdin's projections of the states", "program": "our DFT code", "known_error": "In our tests on 61 crystals, our DFT code and VASP agreed within 0.05 eV on a centre and 1 point on a share nine times in ten, but another choice of orbitals often changes a share by 10 to 60% of itself, and typically moves a centre by 0.1 eV, or by 0.3 for an early metal's d and 0.7 for a metal's p."}, "notes": ["Our DFT code projects the states on free atoms' orbitals, made orthogonal by Löwdin's method, and our own script averages over energy, so counts and shares are approximate.", "A shell's centre is the mean energy of the middle 80% of its filled states, over all its element's atoms, and its marks are the means around their 10% and 90% points. Its count includes its share of the bonds, so a formally empty shell has one too.", "Energies are from the valence-band top, and states are counted down to −17 eV. A shell may have gaps between its marks, so its centre is a mean and needn't be a level. Weight in a distant band can pull a mark far out, and the centre too.", "The shares of the highest filled and the lowest empty state are means over any states that are degenerate with them. Those within 0.3 eV can differ, since a flatter band nearby can outweigh that state.", "The rest of the states lies in shells that aren't named, such as most elements' outer s, or in no orbital, as between the atoms.", "These states are calculated without spin–orbit coupling, which would split Te 5p.", "The remaining notes are on the crystal's structure and ground state.", "Without spin–orbit coupling, a narrow gap in r²SCAN+rVV10 of a compound of Sb, Te, Hg or Tl can be too wide as well as too narrow.", "With spin–orbit coupling a gap in r²SCAN+rVV10 is usually too narrow, so it needn't be nearer the real one than the gap without."], "caution": "The crystal's structure or ground state is in some doubt; see the notes after the results.", "values": {"filled_shells": {"Ga 4s": {"electrons_per_atom": 1.2, "centre_eV": -6.99, "lower_mark_eV": -12.2, "upper_mark_eV": -4.1}, "Ga 4p": {"electrons_per_atom": 1.9, "centre_eV": null, "lower_mark_eV": null, "upper_mark_eV": -1.6}, "Te 5s": {"electrons_per_atom": 1.7, "centre_eV": -10.9, "lower_mark_eV": -12.4, "upper_mark_eV": -5.8}, "Te 5p": {"electrons_per_atom": 4.2, "centre_eV": -2.54, "lower_mark_eV": -5.7, "upper_mark_eV": -0.8}}, "shares_within_0.3_eV_of_the_valence_band_top_percent": {"Te 5p": 92, "Ga 4p": 4, "Ga 4s": 1, "Te 5s": 1, "the rest": 2}, "shares_within_0.3_eV_of_the_conduction_band_bottom_percent": {"Te 5p": 49, "Ga 4s": 35, "Ga 4p": 9, "Te 5s": 2, "the rest": 5}, "shares_of_the_highest_filled_state_percent": {"Te 5p": 94, "Ga 4p": 3, "Ga 4s": 1, "the rest": 2}, "shares_of_the_lowest_empty_state_percent": {"Te 5p": 48, "Ga 4s": 36, "Ga 4p": 8, "Te 5s": 2, "the rest": 6}}, "structure": {"cell": {"a": 7.181, "b": 12.761, "c": 14.29, "beta": 89.54}, "sites": [["Ga", "4e", 0.0705, 0.0594, 0.3204], ["Ga", "4e", 0.0838, 0.7437, 0.3165], ["Ga", "4e", 0.4178, 0.0967, 0.6896], ["Ga", "4e", 0.4307, 0.0896, 0.1729], ["Te", "4e", 0.0732, 0.0635, 0.1317], ["Te", "4e", 0.0866, 0.7359, 0.1374], ["Te", "4e", 0.0942, 0.1013, 0.5978], ["Te", "4e", 0.4092, 0.7469, 0.9051], ["Te", "4e", 0.406, 0.0854, 0.8689], ["Te", "4e", 0.4281, 0.0843, 0.3615]], "relaxed_in": "r²SCAN+rVV10", "starting_structure": "a guess, made by putting other elements into another crystal's structure, and relaxing or resizing it with learned potentials"}, "ground_state": {"method": "r²SCAN+rVV10", "program": "our DFT code", "energy_above_hull_meV_per_atom": 17, "magnetic_order": "none"}, "notes_on_the_results": {"notes": ["Part of Ga 4p lies far down, among the s bands, which pull its lower mark down to −11.6 eV, and can pull its centre too, which comes out at −4.91 eV, so neither is given as a value.", "The remaining notes are on the crystal's structure and ground state.", "The crystal lies 17 meV per atom above another structure of this formula, one from the Materials Project in space group Cc.", "The ground state's band edges weren't searched for again with spin–orbit coupling, so its gap with that may be too wide."]}, "run_times": {"this_property": ["Our DFT code, r²SCAN+rVV10 single point with density of states (40 atoms, 36 k-points, 160-point k-mesh for the density of states): 8.4 min on 16 vCPUs (AMD EPYC)."]}}